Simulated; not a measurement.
{"formula": "NdB4", "space_group": "P4/mbm", "property": "relaxed structure and ground state", "method": {"name": "BEEF-vdW", "program": "VASP 6.6.1", "in_general": "The crystal is relaxed with density functional theory in VASP, a plane-wave PAW code, using BEEF-vdW, a nonlocal van der Waals functional that was trained on molecules, solids and surfaces, with spin. DFT starts from a learned potential's guess (PET-MAD or PET-OMat) where that lies near the starting structure, and from the starting structure too where the guess goes far. A few collinear magnetic orders are tried wherever a moment survives, and the relaxation keeps the starting symmetry unless such an order lowers it. All this is at 0 K, for perfectly ordered crystals, without zero-point energy, spin–orbit coupling or a Hubbard U. VASP gives the energies, forces and stresses, and our own optimiser moves the atoms and the cell, with the stress corrected for the finite cutoff.", "caveats": ["Holding 4f in the core can leave false steps in formation energy against La and Lu, which keep it in the valence. We haven't measured them in BEEF-vdW. A frozen 4f shell overstates the lanthanides' contraction. In our r²SCAN tests against measured cells, insulators' volumes were typically 2% too large with Pr or Nd and 1 to 2% too small with Dy to Tm, against 0.5% too large with Y, La or Lu.", "Our PAW files hold the 4f electrons of Nd in the core, as those of a trivalent ion, so its 4f moments and levels are left out unless a method treats that shell by name."]}, "notes": ["Nd is calculated as trivalent, with its 4f electrons held in the core, so their moment and levels are left out.", "Holding 4f in the core can leave false steps in formation energy against La and Lu, which keep it in the valence. We haven't measured them in BEEF-vdW. A frozen 4f shell overstates the lanthanides' contraction. In our r²SCAN tests against measured cells, insulators' volumes were typically 2% too large with Pr or Nd and 1 to 2% too small with Dy to Tm, against 0.5% too large with Y, La or Lu."], "values": {"volume_Å3_per_atom": 10.79, "density_g_per_cm3": 5.77, "formation_energy_eV_per_atom": -0.566, "band_gap_eV": 0.0, "magnetic_order_without_4f_moments": "none"}, "structure": {"cell": {"a": 7.237, "c": 4.123}, "sites": [["Nd", "4g", 0.1827, 0.6827, 0], ["B", "4e", 0, 0, 0.2046], ["B", "4h", 0.412, 0.912, 0.5], ["B", "8j", 0.0389, 0.1745, 0.5]], "relaxed_in": "BEEF-vdW", "starting_structure": "a measured one from the Crystallography Open Database", "before_relaxation": {"space_group": "P4/mbm", "cell": {"a": 7.178, "c": 4.1}, "sites": [["Nd", "4g", 0.1831, 0.6831, 0], ["B", "4e", 0, 0, 0.2053], ["B", "4h", 0.4114, 0.9114, 0.5], ["B", "8j", 0.0392, 0.1749, 0.5]]}}, "measured": ["Measured at an unlisted temperature: a = 7.178 Å and c = 4.100 Å (Journal of Alloys and Compounds 316, 4, 2001; COD 1511491). The relaxed volume is 2.2% larger. In the measured cell, the relaxed fractional coordinates put every atom within 0.01 Å of its measured place."], "notes_on_the_results": {"notes": ["Relaxed NdB₄: space group P4/mbm, 20 atoms in the primitive cell, 10.79 Å³ per atom, 5.77 g/cm³", "Neighbours: Nd has 18 B at 2.78 to 3.12 Å and 5 Nd (1 at 3.74 and 4 at 3.75 Å). B1 has 5 B (1 at 1.69 and 4 at 1.78 Å) and 4 Nd at 2.78 Å. B2 has 3 B (2 at 1.75 and 1 at 1.80 Å) and 6 Nd (4 at 2.93 and 2 at 3.12 Å). B3 has 5 B (1 at 1.75, 2 at 1.78 and 2 at 1.83 Å) and 4 Nd (2 at 2.81 and 2 at 2.88 Å).", "Formation energy: −0.566 eV per atom, from double hcp Nd (space group P6_3/mmc) and α-rhombohedral B (space group R-3m).", "Magnetism: no moments survive from a start with parallel spins. Nd's 4f moment is left out, since its 4f electrons are held in the core.", "Band gap (BEEF-vdW): none, so it is a metal. Its electrons could fill whole bands, but these overlap the next by at least 0.82 eV. The density of states at the Fermi level, averaged over about 0.1 eV, is 0.09 per eV per atom."]}, "run_times": {"this_calculation": ["The learned potential PET-OMat, first guess at the structure, which DFT may not use (20 atoms): 8 s on 4 vCPUs (AMD EPYC).", "VASP, BEEF-vdW single point, 2 runs (20 atoms): 30 s (24 k-points, spin-polarised, light settings) and 44 s (216 k-points) on 32 vCPUs (Intel Xeon).", "The learned potential PET-OMat, finite-difference Hessian to precondition DFT's relaxation, 2 runs (20 atoms): 9 s each on 4 vCPUs (Intel Xeon).", "VASP, BEEF-vdW relaxation, 2 runs (20 atoms, 3 steps): 57 s (80 k-points) and 1.8 min (216 k-points) on 32 vCPUs (Intel Xeon).", "VASP, BEEF-vdW single point with band energies (20 atoms, 192 k-points, bands at 77 k-points): 91 s on 32 vCPUs (Intel Xeon).", "Together these used 3.0 vCPU-hours."]}}